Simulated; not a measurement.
{"film": "amorphous In₂O₃", "guest": "Al", "method": "Plane-wave PAW DFT in our DFT code, at Γ, in fixed periodic cells with one added atom of the guest. Many starts were proposed by a learned potential, and r²SCAN found every structure here, with a cutoff of 330 eV, coarse grids and a held total spin. Energies are single points at those structures, with a free spin and the program's search for lower electronic states, in r²SCAN, r²SCAN+rVV10 and PBEsol at 570 eV, and in HSE06 and DD-PBE0 at 510 eV. (The cutoffs are smooth, and the program's warnings quote their upper ends, 10% higher.) Another method may prefer another site, spin or path than r²SCAN's. DD-PBE0 is PBE0 with 1/ε∞ of exact exchange, here 0.23. A full shell with a wide gap was tested for a magnetic state only in r²SCAN. There is no spin–orbit coupling, and no thermal or zero-point term. A cell's highest filled and lowest empty Kohn–Sham levels are given where they lie at the guest, shifted for its images, which can put them outside the gap.", "cells": "The film is modelled by 6 periodic cells, with no surface, which were chosen from 8 for a low energy and a wide gap. First the learned potential PET-MAD-S 1.6 quenched them from the melt at a median rate of about 60 K/ps, with springs to keep hot anions from pairing. r²SCAN, in an earlier build of our DFT code, then aged each by keeping whichever of over 100 local disturbances lowered it, and r²SCAN+rVV10 relaxed it to zero stress. This record uses 2 of them.", "check_against_measurements": "We found no measured energy of solution or charge level to check these against. Ten ions' bonds in silica, two silicate glasses and As₂Se₃ were a mean of 3.7% from those in X-ray absorption, and mostly too long, which missed our mark of 3%. The measured ions have compensating charges nearby, which these lack, and six are in a glass of another composition.", "known_errors": "Cells scatter by a median 0.14 eV, and in 10 trials another seed's first search moved the stablest energy by a mean of 0.15 eV (each about 6% of a typical one), and at worst by 0.65 eV. In cells four times as large, 9 energies at charge +1 moved by a mean of 0.02 eV (about 1%), 16 at +2 by 0.10 eV (2%), and 10 at higher charges by 0.25 eV (5%), and at worst by 0.53 eV. About a tenth of charged sites have a potential that is centred away from the guest, and can be further off. VASP's r²SCAN, at the same structures, differed from 21 energies of solution by a mean of 0.04 eV (1.5%). A search twice as hard found a site over 0.1 eV lower for 16 of 81 charges, and ended that much higher for 3. Real films have rarer and deeper sites, and other defects, than a few small cells do, and their density may differ.", "film_alone": {"atoms_in_a_cell": {"In": 42, "O": 63}, "density_g_per_cm3": 7.13, "r²SCAN_permittivity_at_Γ_as_a_median_of_three_cells": {"static": 15.25, "optical": 4.4}, "gap_at_Γ_eV": {"r²SCAN": 1.14, "r²SCAN+rVV10": 1.1, "PBEsol": 0.56, "HSE06": 2.1, "DD-PBE0": 2.64}}, "definitions": "An energy of solution is that of moving one atom from its own crystal (fcc Al, relaxed in each semilocal method on a dense mesh), or from the vacuum, to the lowest site found in a cell. Any electrons go to or from the middle of that method's gap. A real contact sets another Fermi level, and each eV higher adds the charge × 1 eV, so a negative energy needn't mean that the metal dissolves. A charge is the whole cell's, and needn't be the guest's oxidation state. Its images are corrected by Kumagai and Oba's scheme. Charges from 0 to +3 were tried. A learned potential relaxed over 100 starts in a cell, in its voids and its bonds, and at each charge r²SCAN relaxed the lowest few and some others. In cell 1 r²SCAN also started from low sites found there for Ni, Fe and Co. In cell 2 r²SCAN also started from low sites found there for Co and Ni. The guest replaces no atom, so a slow reaction with the film could end lower. A charge has values only if r²SCAN leaves no loose electron, hole or spin in the film in at least half of the cells, though the film's own bonds may take up or give a pair of electrons. A level under 0 or over the gap lies in a band. Two of the film's atoms count as bonded up to 0.33 Å over their covalent radii's sum, unless both are Si, Ge, B or P and they share two or more N, O or C neighbours. A bond is listed as broken or made only if their distance also changes by over 0.5 Å, and a metal's contacts with metals, Si or Ge aren't listed.", "stablest_charge_at_mid-gap": {"r²SCAN": "+3", "r²SCAN+rVV10": "+3", "PBEsol": "+3", "HSE06": "+3", "DD-PBE0": "+3"}, "its_mean_energy_of_solution_eV": {"from_its_crystal": {"r²SCAN": -7.9, "r²SCAN+rVV10": -8.08, "PBEsol": -7.85}, "from_the_free_atom": {"r²SCAN": -11.49, "r²SCAN+rVV10": -11.82, "PBEsol": -11.66, "HSE06": -11.99, "DD-PBE0": -11.98}}, "references'_moments_μB": {"the_free_atom": 1.0}, "methods_agree_on": {"the_sign_from_its_crystal": true, "the_sign_from_the_free_atom": true}, "by_charge": {"+3": {"mean_from_its_crystal_eV": {"r²SCAN": -7.9, "r²SCAN+rVV10": -8.08, "PBEsol": -7.85}, "mean_from_the_free_atom_eV": {"r²SCAN": -11.49, "r²SCAN+rVV10": -11.82, "PBEsol": -11.66, "HSE06": -11.99, "DD-PBE0": -11.98}, "r²SCAN_lowest_sites": {"cell 1": {"from_its_crystal_eV": -6.67, "charge_correction_in_that_eV": 0.76, "film's_bonds_changed": {"broken": {"In–O": 11}, "made": {"In–O": 9}}, "neighbours_Å": "O 1.81, O 1.82, O 1.88, O 1.90, O 1.92", "guest's_Bader_charge_e": 2.58, "cell's_moment_μB": 0, "atoms_within_3.6_Å_of_the_guest_xyz": "O -0.12 0.54 -1.73; O 1.51 -0.74 0.69; O -1.70 0.62 0.53; O 0.74 1.68 0.48; O -0.57 -1.82 -0.21; In -2.56 -1.37 0.22; In 0.64 -2.47 1.62; In -2.12 1.32 -1.72; In 2.36 0.99 1.72; O -0.95 -1.32 2.65; In -0.81 2.90 1.00; In 1.09 2.51 -1.63; In 3.11 -0.82 -0.71; O 2.05 -1.70 -2.27; O -1.00 3.19 -1.07; In 0.77 -0.35 -3.44; O -3.04 -0.68 -1.79"}, "cell 2": {"from_its_crystal_eV": -9.13, "charge_correction_in_that_eV": 0.67, "film's_bonds_changed": {"broken": {"In–O": 32}, "made": {"In–O": 38}}, "neighbours_Å": "O 1.79, O 1.80, O 1.83, O 1.91, O 1.93", "guest's_Bader_charge_e": 2.58, "cell's_moment_μB": 0, "atoms_within_3.6_Å_of_the_guest_xyz": "O -1.76 -0.36 0.09; O 0.90 -0.08 -1.55; O 0.58 0.33 1.70; O 0.70 -1.75 0.27; O -0.32 1.88 -0.25; In -1.21 -0.28 2.66; In 1.27 2.38 1.26; In 0.77 1.95 -2.21; O 2.31 2.00 -0.62; In -0.44 -2.94 -1.06; In 2.56 -1.70 -0.79; In 1.72 -1.52 2.27; In -2.67 0.10 -1.81; O -1.36 -1.61 -2.65; In -2.16 2.64 0.46; O -2.26 1.56 2.23; O 3.29 -0.81 1.06"}}}}, "charges_with_no_value": {"0": "In r²SCAN an electron lies in the film, away from the guest, in most or all of the cells.", "+1": "In r²SCAN an electron lies in the film, away from the guest, in most or all of the cells.", "+2": "In r²SCAN an electron lies in the film, away from the guest, in most or all of the cells."}, "run_times": ["the guest's starting places, by geometry alone, 2 runs: 6 s each on 4 vCPUs (AMD EPYC).", "relaxations with a learned potential, and not DFT, 16 runs (106 atoms): 6 to 20 s each on one shared H100.", "relaxations at each charge, in r²SCAN at the searches' cutoff, in our DFT code, 2 runs (106 atoms): 385 to 450 s each on 8 vCPUs (AMD EPYC).", "relaxations at each charge, in r²SCAN at the searches' cutoff, in our DFT code, 3 runs (106 atoms): 3 to 108 s each on 4 vCPUs (AMD EPYC).", "single points in r²SCAN, then r²SCAN+rVV10, then PBEsol, with the search for lower states, in our DFT code, 4 runs (105 to 106 atoms): 98 to 169 s each on 8 vCPUs (AMD EPYC, AMD EPYC 9755).", "single points in HSE06, then DD-PBE0, with the search for lower states, in our DFT code, 3 runs (105 to 106 atoms): 24 to 33 s each on one H200.", "relaxations of the film with the guest taken out, in r²SCAN at the searches' cutoff, in our DFT code, 3 runs (105 atoms): 63 to 269 s each on 4 vCPUs (AMD EPYC).", "single points in r²SCAN, with the search for lower states, in our DFT code (105 atoms): 76 s on 8 vCPUs (AMD EPYC 9755).", "single points in HSE06, then DD-PBE0, with the search for lower states, in our DFT code (106 atoms): 27 s on one H100.", "the free atom in r²SCAN, in our DFT code (1 atoms): 227 s on 8 vCPUs (AMD EPYC).", "the free atom in r²SCAN+rVV10, in our DFT code (1 atoms): 298 s on 8 vCPUs (AMD EPYC).", "the free atom in PBEsol, in our DFT code (1 atoms): 52 s on 8 vCPUs (AMD EPYC).", "the free atom in HSE06, in our DFT code (1 atoms): 107 s on 8 vCPUs (AMD EPYC).", "the free atom in DD-PBE0, in our DFT code (1 atoms): 117 s on 8 vCPUs (AMD EPYC).", "the guest's own crystal, relaxed in r²SCAN, in our DFT code (1 atoms): 9 s on 8 vCPUs (AMD EPYC).", "the guest's own crystal, relaxed in r²SCAN+rVV10, in our DFT code (1 atoms): 8 s on 8 vCPUs (AMD EPYC).", "the guest's own crystal, relaxed in PBEsol, in our DFT code (1 atoms): 6 s on 8 vCPUs (AMD EPYC)."]}